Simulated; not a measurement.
{"formula": "Mg2Te3O8", "space_group": "C2/c", "property": "orbital make-up of the electronic states", "method": {"name": "r²SCAN, with Löwdin's projections of the states", "program": "our DFT code", "known_error": "In our tests on 61 crystals, our DFT code and VASP agreed within 0.05 eV on a centre and 1 point on a share nine times in ten, but another choice of orbitals often changes a share by 10 to 60% of itself, and typically moves a centre by 0.1 eV, or by 0.3 for an early metal's d and 0.7 for a metal's p."}, "notes": ["Our DFT code projects the states on free atoms' orbitals, made orthogonal by Löwdin's method, and our own script averages over energy, so counts and shares are approximate.", "A shell's centre is the mean energy of the middle 80% of its filled states, over all its element's atoms, and its marks are the means around their 10% and 90% points. Its count includes its share of the bonds, so a formally empty shell has one too.", "What a shell has below the lowest energy that is counted, as in the 2s bands of N, O and F, is left out, so its count can be short.", "Energies are from the valence-band top, and states are counted down to −12 eV, or −17 for Te 5s. A shell may have gaps between its marks, so its centre is a mean and needn't be a level. Weight in a distant band can pull a mark far out, and the centre too.", "The shares of the highest filled and the lowest empty state are means over any states that are degenerate with them. Those within 0.3 eV can differ, since a flatter band nearby can outweigh that state.", "The rest of the states lies in shells that aren't named, such as most elements' outer s, or in no orbital, as between the atoms. Most metals' empty p shells aren't projected on, so their neighbours' counts and shares take in part of that weight.", "These states are calculated without spin–orbit coupling, which would split Te 5p.", "The remaining notes are on the crystal's structure and ground state.", "The gap in r²SCAN is typically 20 to 30% too narrow, by our tests."], "structure": {"cell": {"a": 12.641, "b": 5.231, "c": 11.616, "beta": 98.53}, "sites": [["Mg", "8f", 0.2322, 0.1918, 0.3527], ["Te", "4e", 0, 0.8406, 0.25], ["Te", "8f", 0.1366, 0.1881, 0.0567], ["O", "8f", 0.0804, 0.0661, 0.3528], ["O", "8f", 0.1143, 0.1334, 0.6361], ["O", "8f", 0.2005, 0.3545, 0.1926], ["O", "8f", 0.2369, 0.4916, 0.9733]], "relaxed_in": "r²SCAN", "starting_structure": "a calculated one from the Materials Project"}, "values": {"filled_shells": {"Te 5s": {"electrons_per_atom": 1.4, "centre_eV": -8.11, "lower_mark_eV": -10.5, "upper_mark_eV": -0.8}, "Te 5p": {"electrons_per_atom": 1.9, "centre_eV": -4.11, "lower_mark_eV": -6.2, "upper_mark_eV": -1.0}, "O 2p": {"electrons_per_atom": 5.1, "centre_eV": -2.62, "lower_mark_eV": -5.8, "upper_mark_eV": -0.7}}, "shares_within_0.3_eV_of_the_valence_band_top_percent": {"O 2p": 75, "Te 5p": 12, "Te 5s": 10, "the rest": 3}, "shares_within_0.3_eV_of_the_conduction_band_bottom_percent": {"Te 5p": 56, "O 2p": 21, "Te 5s": 3, "the rest": 20}, "shares_of_the_highest_filled_state_percent": {"O 2p": 73, "Te 5p": 13, "Te 5s": 12, "the rest": 2}, "shares_of_the_lowest_empty_state_percent": {"Te 5p": 59, "O 2p": 22, "Te 5s": 1, "the rest": 19}}, "ground_state": {"method": "r²SCAN", "program": "our DFT code", "energy_above_hull_meV_per_atom": 0, "magnetic_order": "none"}, "run_times": {"this_property": ["Our DFT code, r²SCAN single point with density of states (26 atoms, 75 k-points, 720-point k-mesh for the density of states): 43 s on 16 vCPUs (AMD EPYC)."]}}